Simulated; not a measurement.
{"formula": "CoGa2S4", "space_group": "I-4", "property": "Bader charges", "method": {"name": "r²SCAN, with Bader's analysis of the density", "program": "our DFT code", "known_error": "In our tests on over 100 crystals, our DFT code's and VASP's mean charges of an element differed by 0.01 e in the median, and by about 0.3 e at most, in perchlorates, where our DFT code's match a calculation with all the electrons."}, "notes": ["A Bader charge is not an oxidation state: in a salt it's usually smaller, and in an alloy it also counts how the atoms share the space.", "Our own script averages the atoms' charges, and gives any maximum of the density on a bond between two like atoms of a non-metal or metalloid to those atoms.", "The remaining notes are on the crystal's structure and ground state.", "r²SCAN can choose the wrong magnetic order, or give one to a crystal that really has none."], "caution": "The crystal's structure or ground state is in some doubt; see the notes after the results.", "structure": {"cell": {"a": 5.275, "c": 10.403}, "sites": [["Co", "2a", 0, 0, 0], ["Ga", "2b", 0, 0, 0.5], ["Ga", "2c", 0, 0.5, 0.25], ["S", "8g", 0.2452, 0.2546, 0.872]], "relaxed_in": "r²SCAN", "starting_structure": "a calculated one from the Materials Project"}, "values": {"mean_charges_e": {"Co": 0.95, "Ga": 1.31, "S": -0.89}, "mean_basin_volumes_Å3": {"Co": 13.0, "Ga": 12.5, "S": 26.7}}, "ground_state": {"method": "r²SCAN", "program": "our DFT code", "energy_above_hull_meV_per_atom": 0, "magnetic_order": "antiferromagnetic"}, "notes_on_the_results": {"notes": ["The remaining notes are on the crystal's structure and ground state.", "Without a U, the gap in r²SCAN of a compound with moments on an open d shell can be several times too narrow."]}, "run_times": {"this_property": ["Our DFT code, r²SCAN single point with Bader charges (14 atoms, 128 k-points, spin-polarised): 28 s on 16 vCPUs (AMD EPYC)."]}}